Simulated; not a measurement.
{"formula": "Mg4P6N12S", "space_group": "I-43m", "property": "point defect", "of": {"defect": "Mg vacancy"}, "method": {"name": "HSE06 supercell at one k-point, with the atoms held where r²SCAN left them after a search in PBEsol, and corrected for its size", "program": "VASP 6.6.1, with our DFT code for the band gap and the permittivities, and pydefect 0.10.1 for the correction", "known_error": "This sort of defect wasn't checked systematically, but donors' levels deeper than 0.1 eV were 0.3 eV from measured ones on average, and anion vacancies' 0.5 eV; it binds localised holes less deeply than our study in r²SCAN, by up to 2 eV in the widest gaps."}, "notes": ["VASP then ran HSE06 on six of the defect's structures and on the perfect cell, with the atoms held. Those are the states that were stable in r²SCAN or might become so, and the hybrid hasn't tested any other charge. The valence-band top is the perfect cell's highest level, moved by r²SCAN's step from its k-point to the true top, and the gap of 6.4 eV is HSE06's by our DFT code.", "The remaining notes are on the crystal's structure and ground state.", "The gap in r²SCAN is typically 20 to 30% too narrow, by our tests."], "caution": "Some of these results are doubtful; see the notes after them.", "structure": {"cell": {"a": 8.285}, "sites": [["Mg", "8c", 0.1713, 0.1713, 0.1713], ["P", "12d", 0.25, 0.5, 0], ["N", "24g", 0.1428, 0.1428, 0.4173], ["S", "2a", 0, 0, 0]], "relaxed_in": "r²SCAN", "starting_structure": "a measured one from the Crystallography Open Database"}, "values": {"host_band_gap_eV": 6.35, "stable_charges": null, "transition_levels": [{"charges": "+4/+3", "above_valence_band_eV": null, "below_conduction_band_eV": null}, {"charges": "+3/+2", "above_valence_band_eV": null, "below_conduction_band_eV": null}, {"charges": "+2/-1", "above_valence_band_eV": null, "below_conduction_band_eV": null}, {"charges": "-1/-2", "above_valence_band_eV": 1.88, "below_conduction_band_eV": 4.47}]}, "ground_state": {"method": "r²SCAN", "program": "our DFT code", "energy_above_hull_meV_per_atom": 0, "magnetic_order": "none"}, "notes_on_the_results": {"notes": ["Charges from +4 to −2 were calculated, in a supercell of 92 atoms whose images lie 11.7 Å apart. There, at one mean-value k-point, away from Γ, VASP relaxed 42 defect structures with PBEsol, and then, with r²SCAN, the best at each charge that the defect held. A relaxation stops, often at its first step in the second functional, once it is predicted to gain under 4 meV more in the first or 8 meV in the second, and that gain is counted. One that runs out of steps may have up to 50 meV left. The size correction (after Kumagai and Oba) uses a static permittivity of 7.4.", "As the Fermi level rises through the gap, the defect's charge seems to go from +4 to +3, then +2, then −1, then −2. (+4/+3) isn't settled, and came out 0.22 eV above the valence-band top and 6.13 eV below the conduction-band bottom. (+3/+2) isn't settled, and came out 0.53 eV above the valence-band top and 5.82 eV below the conduction-band bottom. (+2/−1) isn't settled: at a charge of 0, a further hole may well be held like the one before it, but this method can't show by how much. Whatever that state's energy, the charges +1 and −1 cross 0.66 eV above the valence-band top and 5.69 eV below the conduction-band bottom, so the acceptor level is at least that deep. The charge of +2 may not be stable at all, since the state at a charge of 0 may lie lower. (−1/−2) lies 1.88 eV above the valence-band top and 4.47 eV below the conduction-band bottom.", "Counting from the valence-band top, the study from r²SCAN's energies, in the same gap, has (+4/+3) at 0.13 eV; (+3/+2) at 0.72 eV; (+2/−1) unsettled at 1.00 eV; (−1/−2) at 2.56 eV. That study's energy at a charge of −1 isn't plain r²SCAN's, whose self-interaction tends to spread a carrier. The trapped hole's energy is taken from its orbital, as calculated in the same structure without that carrier. Not all of that study's levels are settled.", "At a charge of −2, its 3 nearest N (at first 2.07 Å away) move about 0.05 Å outwards, and its nearest S (at first 2.46 Å away) moves about 0.1 Å outwards. At a charge of −1, with one unpaired electron and 90% of the atoms' spin on one S, its 3 nearest N (at first 2.07 Å away) move about 0.05 Å outwards, and its nearest S (at first 2.46 Å away) moves about 0.3 Å outwards. At a charge of +2, one S atom nearby moves 2.4 Å, into the empty site, and then has 2 N at 1.75 Å. At a charge of +3, with one unpaired electron and 80% of the atoms' spin on one S and one N, one S atom nearby moves 2.6 Å, into the empty site, and then has 2 N at 1.72 Å. At a charge of +4, one S atom nearby moves 2.8 Å, into the empty site, and then has 3 N at 1.76 Å.", "With self-interaction taken out, the study in r²SCAN traps a hole 2.56 eV from the valence-band top, at a charge of −1. Methods can differ by half an eV or more on such a carrier, even on one structure.", "At a charge of 0 or above, the vacancy's holes can bond the anions around it in many ways. So further starting structures brought those anions together, or moved one towards the empty site. The most promising new structures, if any, were also relaxed in r²SCAN, and count where it finds them clearly lower. A still lower one isn't ruled out. That near the valence-band top, and at so high a charge, (+4/+3) may not lie in the gap at all, given the error of the correction for the cell's size.", "These further numbers aren't settled. By HSE06's own states, at +4, +3, +2, +1, −1 and −2, (+2/−1) lies 1.33 eV above the valence-band top.", "At a charge of +4 it has in effect become S on Mg's site beside a vacancy of S. No barrier to that change was calculated, so a plain vacancy may persist, with other levels. Only the nearest neighbours are listed, so longer bonds may be left out.", "HSE06 often makes so wide a gap too narrow, by a few tenths of an eV or, in the widest, by over 2 eV, so levels may lie further from one edge or both than is given, and one just inside the true gap may be missed."]}, "run_times": {"this_property": ["Our DFT code, r²SCAN single point (23 atoms, 32 k-points): 11 s on 4 vCPUs (AMD EPYC).", "Our DFT code, HSE06 single point with band energies (23 atoms, 3×3×3 k-mesh, bands at 2 k-points): 33 s on 16 vCPUs (AMD EPYC).", "Our DFT code, r²SCAN single point with band energies (23 atoms, 4×4×4 k-mesh, bands at 4 k-points): 13 s on 4 vCPUs (AMD EPYC).", "Our DFT code, r²SCAN DFPT Γ-point phonons, permittivity and Born charges with their ground state (23 atoms, 32 k-points, further k-points of its own for the field's response): 92 s on 16 vCPUs (Intel Xeon).", "pydefect, finite-size charge corrections, 57 runs: 2 to 4 s each on 4 vCPUs, summing to 2.3 min.", "Its runs, timed or not, include those on the perfect crystal, and the semilocal search for the defect's structures."]}}